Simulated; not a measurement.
{"title": "Rh dissolved in ZrB₂", "series": ["Guests in ZrB₂, between the sites", "Guests in ZrB₂, on the B site", "Guests in ZrB₂, on the Zr site", "Rh in conducting borides, oxides and phosphides, between the sites", "Rh in conducting borides, oxides and phosphides, on a metal's site", "Rh in conducting borides, oxides and phosphides, on a non-metal's site"], "method": "Plane-wave PAW DFT in our DFT code, in a neutral periodic cell of the ideal crystal, of fixed size, at 0 K, with no zero-point energy or spin–orbit coupling. The learned potential PET-OMat-S 1.0 proposed starting structures, and gives none of the values. r²SCAN relaxed them with quicker settings: a 2×2×2 k-mesh, a smearing of 0.2 eV, coarser grids, larger cores for a host's late metals, and plane waves that fade out around 390 eV. r²SCAN's energies are single points at those structures, on a 5×5×5 mesh (interpolated from a coarser one) with that cutoff at 450 eV and a search for lower electronic and magnetic states, and are extrapolated from a smearing of 0.1 eV to none. PBEsol, RPBE and optB86b-vdW gave single points on the coarse mesh, with spin only where r²SCAN has moments and with those structures stretched to each one's own lattice, and take r²SCAN's correction for the mesh.", "definitions": "A solution energy is that of putting one guest atom in the crystal, and is positive where that costs energy. The guest comes from face-centred cubic Rh. A removed host atom goes to a reservoir at either of two limits. Each is where the host meets that pure element (hexagonal close-packed Zr; α-rhombohedral B) or, if that comes first, where the other element's vacancies cost nothing. Each method has its own limits, which are named as in r²SCAN. These are outer bounds, which ignore antisites, the host's other compounds and any that the guest would form. A relaxation volume is by how much the defect would swell the crystal at a fixed shape (which the bulk modulus also assumes), from the cell's pressure. The strain energy is roughly what that swelling would take off the solution energy, and hasn't been taken off. A route's highest saddle includes the making of any vacancy, and so is its activation energy in equilibrium, along its easiest direction. Routes and sites that aren't listed aren't compared, and may be lower.", "known_errors": "These solution energies haven't been checked against measurements. Interstitials' barriers in compounds haven't been checked against measurements. In compounds, activation energies were on average 51% off the measured ones, and 9 of 10 were too high. That misses our mark for the values. In tests, a final mesh 1.6 times as dense moved 9 solution energies by 0.03 eV on average (0.9% of their size, and 0.06 eV at most). Cells of twice the size moved 15 solution energies by 0.05 eV on average (1.4% of their size, and 0.19 eV at most). VASP in our DFT code's place moved 9 solution energies by 0.01 eV on average (0.3% of their size, and 0.03 eV at most).", "doubts": ["Some of these results are doubtful; see the notes after them."], "host": {"name": "ZrB₂", "structure": "AlB₂ type", "space_group": "P6/mmm (191)", "r²SCAN lattice constants, Å": [3.168, 3.168, 3.551], "r²SCAN bulk modulus, GPa": 243, "supercell": "192 sites, at least 12.67 Å from their images", "formation energy, eV per atom": {"r²SCAN": -1.07, "PBEsol": -1.08, "RPBE": -1.0, "optB86b-vdW": -1.05}, "r²SCAN mean Bader charges, e": {"Zr": 1.65, "B": -0.83}, "r²SCAN chemical potentials, in eV from the pure elements'": {"Zr-rich": {"Zr": 0.0, "B": -1.6}, "B-rich": {"Zr": -3.2, "B": 0.0}}}, "sites": {"on the Zr site": {"solution energy, eV": {"against pure Zr": {"r²SCAN": 4.73, "PBEsol": 4.79, "RPBE": 4.44, "optB86b-vdW": 4.71}, "Zr-rich": {"r²SCAN": 4.73, "PBEsol": 4.79, "RPBE": 4.44, "optB86b-vdW": 4.71}, "B-rich": {"r²SCAN": 1.53, "PBEsol": 1.54, "RPBE": 1.46, "optB86b-vdW": 1.55}}, "agreement": "r²SCAN, PBEsol, RPBE and optB86b-vdW put its value against pure Zr from 4.44 to 4.79 eV, a spread of 7% of r²SCAN's value.", "in r²SCAN": {"guest's nearest atoms' distances, Å": {"B": [2.26, 2.26, 2.26, 2.26, 2.26, 2.26, 2.93, 2.93, 2.93, 2.93, 2.93, 2.93]}, "guest's Bader charge, e": -0.14, "guest's Bader volume, Å³": 15.2, "guest's moment, μB": 0.0, "relaxation volume, Å³": -1.2, "those distances in the perfect crystal, Å": {"B": [2.55, 2.55, 2.55, 2.55, 2.55, 2.55, 2.55, 2.55, 2.55, 2.55, 2.55, 2.55], "Zr": [3.17, 3.17, 3.17, 3.17, 3.17, 3.17]}, "guest's distance from the site, Å": 0.51, "largest move of a host atom, Å": 0.06, "strain energy of the fixed cell, eV": 0.0, "atoms around the guest (x y z from it, Å)": "B 1.59 0.92 1.32; B 0.00 1.84 1.32; B 0.00 -1.84 1.32; B -1.59 -0.92 1.32; B -1.59 0.92 1.32; B 1.59 -0.92 1.32; B -1.57 0.90 -2.31; B 1.57 -0.91 -2.31; B 0.00 1.81 -2.31; B 1.57 0.91 -2.31; B -1.57 -0.91 -2.31; B 0.00 -1.81 -2.31; Zr 0.00 0.00 3.06; Zr -1.56 2.71 -0.51; Zr 3.13 0.00 -0.51; Zr -3.13 0.00 -0.51; Zr 1.56 -2.71 -0.51; Zr 1.56 2.71 -0.51; Zr -1.56 -2.71 -0.51"}}, "on the B site": {"solution energy, eV": {"against pure B": {"r²SCAN": 4.07, "PBEsol": 4.31, "RPBE": 4.07, "optB86b-vdW": 4.23}, "Zr-rich": {"r²SCAN": 2.47, "PBEsol": 2.69, "RPBE": 2.57, "optB86b-vdW": 2.65}, "B-rich": {"r²SCAN": 4.07, "PBEsol": 4.31, "RPBE": 4.07, "optB86b-vdW": 4.23}}, "agreement": "r²SCAN, PBEsol, RPBE and optB86b-vdW put its value against pure B from 4.07 to 4.31 eV, a spread of 6% of r²SCAN's value.", "in r²SCAN": {"guest's nearest atoms' distances, Å": {"B": [2.03, 2.03, 2.03], "Zr": [2.63, 2.63, 2.63, 2.63, 2.63, 2.63]}, "guest's Bader charge, e": -1.41, "guest's Bader volume, Å³": 16.2, "guest's moment, μB": 0.0, "relaxation volume, Å³": 15.5, "those distances in the perfect crystal, Å": {"B": [1.83, 1.83, 1.83]}, "guest's distance from the site, Å": 0.0, "largest move of a host atom, Å": 0.2, "strain energy of the fixed cell, eV": 0.09, "atoms around the guest (x y z from it, Å)": "B -1.76 1.01 0.00; B 0.00 -2.03 0.00; B 1.76 1.02 0.00; Zr 1.63 -0.94 1.83; Zr 1.63 -0.94 -1.84; Zr -1.63 -0.94 1.84; Zr 0.00 1.88 1.84; Zr 0.00 1.88 -1.84; Zr -1.63 -0.94 -1.84; B 1.59 -2.79 0.00; B 3.21 0.02 0.00; B -1.62 2.77 0.00; B -3.21 0.02 0.00; B -1.59 -2.79 0.00; B 1.62 2.78 0.00"}}, "added, as an interstitial": {"solution energy, eV": {"r²SCAN": 7.34, "PBEsol": 7.67, "RPBE": 7.23, "optB86b-vdW": 7.45}, "agreement": "r²SCAN, PBEsol, RPBE and optB86b-vdW put it from 7.23 to 7.67 eV, a spread of 6% of r²SCAN's value.", "in r²SCAN": {"form": "The guest is on a site of B, 0.07 Å from its centre. Empty or shared site: B (1.8 Å from the guest). An atom of B (2.0 Å from the guest) lies off the sites, 1.46 Å from an atom of B. An atom of B (2.0 Å from the guest) lies off the sites, 1.46 Å from an atom of B.", "guest's nearest atoms' distances, Å": {"B": [2.04, 2.04, 2.06, 2.06], "Zr": [2.65, 2.65]}, "guest's moment, μB": 0.0, "relaxation volume, Å³": 27.6, "atoms around the guest (x y z from it, Å)": "B 1.29 -1.59 0.00; B 2.02 -0.32 0.00; B -0.04 2.06 0.00; B -1.80 -1.00 0.00; Zr -1.67 0.96 -1.81; Zr -1.67 0.96 1.81; Zr 1.58 1.05 -1.87; Zr -0.12 -1.90 1.87; Zr 1.58 1.05 1.87; Zr -0.12 -1.90 -1.87; B 1.55 2.86 0.00; B -1.70 -2.77 0.00; B -1.64 2.82 0.00; B -3.27 0.01 0.00; B 3.41 0.29 0.00; B 1.45 -3.09 0.00", "strain energy of the fixed cell, eV": 0.29}}}, "compared": {"Zr-rich": {"lowest of these sites": {"r²SCAN": "B site", "PBEsol": "B site", "RPBE": "B site", "optB86b-vdW": "B site"}, "each route's highest saddle over the guest on its lowest site, eV": {"as an interstitial": {"r²SCAN": 7.83, "PBEsol": 7.71, "RPBE": 7.56, "optB86b-vdW": 7.64}, "by Zr vacancies": {"r²SCAN": 11.68, "PBEsol": 12.19, "RPBE": 11.0, "optB86b-vdW": 11.65}}, "lowest of these routes": {"r²SCAN": "as an interstitial", "PBEsol": "as an interstitial", "RPBE": "as an interstitial", "optB86b-vdW": "as an interstitial"}}, "B-rich": {"lowest of these sites": {"r²SCAN": "Zr site", "PBEsol": "Zr site", "RPBE": "Zr site", "optB86b-vdW": "Zr site"}, "each route's highest saddle over the guest on its lowest site, eV": {"as an interstitial": {"r²SCAN": 8.77, "PBEsol": 8.86, "RPBE": 8.68, "optB86b-vdW": 8.73}, "by Zr vacancies": {"r²SCAN": 6.23, "PBEsol": 6.85, "RPBE": 6.14, "optB86b-vdW": 6.43}}, "lowest of these routes": {"r²SCAN": "by Zr vacancies", "PBEsol": "by Zr vacancies", "RPBE": "by Zr vacancies", "optB86b-vdW": "by Zr vacancies"}}}, "notes_on_the_results": {"doubts": ["The route as an interstitial has doubts, which its own record lists.", "The route by Zr vacancies has doubts, which its own record lists."]}, "run_times": ["r²SCAN relaxation of the perfect supercell, in our DFT code (192 atoms): 78 s on 16 vCPUs (AMD EPYC).", "r²SCAN single points at the full cutoff, on the fine mesh with a search for lower electronic states, and on the coarse mesh, in our DFT code (192 atoms): 702 s on 16 vCPUs (AMD EPYC).", "single points in PBEsol, RPBE, optB86b-vdW, in our DFT code (192 atoms): 159 s on 8 vCPUs (AMD EPYC).", "relaxations of a reference crystal or molecule in each functional, in our DFT code, 8 runs (1 to 36 atoms): 6 to 37 s each on 8 vCPUs (AMD EPYC).", "a search for single sites' forms with the learned potential PET-OMat-S 1.0, which only proposes structures, 2 runs (192 atoms): 101 to 108 s each on 4 vCPUs (Intel Xeon).", "r²SCAN relaxations of one site, in our DFT code, 2 runs (192 atoms): 294 to 753 s each on 8 vCPUs (AMD EPYC 9755).", "r²SCAN single points at the full cutoff, on the fine mesh with a search for lower electronic states, and on the coarse mesh, in our DFT code, 7 runs (192 to 193 atoms): 34 to 41 s each on one H100.", "single points in PBEsol, RPBE, optB86b-vdW, in our DFT code, 3 runs (192 to 193 atoms): 14 to 30 s each on one H100.", "a search for forms and paths with the learned potential PET-OMat-S 1.0, which only proposes structures (193 atoms): 1,854 s on 8 vCPUs (Intel Xeon).", "a stretch of the search for the lowest path, which is many r²SCAN relaxations and elastic bands, in our DFT code (193 atoms): 814 s on one H100."]}